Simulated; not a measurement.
{"material": "amorphous Al₂O₃ on InSb", "family": "amorphous insulators on silicon, germanium and other cubic channels", "design": {"channel": "InSb", "host": "Al", "guest": null, "share": 0.2, "nitrogen": 0}, "what": "one periodic stack of amorphous Al₂O₃ and InSb(001), with two interfaces", "formula": "Al86In48O141Sb40", "method": "A stack is periodic, with two abrupt interfaces on InSb(001), and has no native oxide, interlayer, hydrogen or fixed charge. Both of the channel's faces end in In. The insulator has just enough extra anions to take the electrons of the faces' cut bonds. The insulator was melted and quenched between the faces by the learned potential PET-MAD, with every mass set to 25 u, under restraints that keep the channel whole, its back bonds free of anions, the anions apart and the film unpolarised. Then r²SCAN relaxed it for up to about eight steps at one k-point, with the channel's inner planes held, and lined up the two sides by the potentials at their atoms. The insulator's edges are medians over 6 cells of the glass alone, which PET-MAD quenched and r²SCAN relaxed. They are from PBE0 with 1/ε∞ of exact exchange, in one snapshot of PET-MAD's zero-point and 300 K vibrations. The channel's edges are HSE06's at r²SCAN's lattice, with the valence edge raised as spin–orbit coupling raises r²SCAN's. The code is our DFT code, but for the channel's lattice and spin–orbit shift and the glass's ε∞, which are VASP's.", "check_against_measurements": {"summary": "This method failed its check, against internal photoemission from one group on 12 channels and photoemission from seven groups on silicon. Between channels, a change in the insulator's conduction edge over the channel's valence edge was 0.68 eV off (root mean square), where 0.5 was allowed and predicting no change gives 0.70. A change of insulator was 0.69 eV off for electrons, against 0.64, and 0.87 for holes, against 0.92. Without silica, both were about twice as far off as predicting no change. Against internal photoemission, the conduction edges of insulators other than silica lay 0.5 eV too low on silicon, on average, and 0.5 eV too high on germanium. Barriers for holes were 0.7 eV too high on average, and Al₂O₃'s and HfO₂'s on silicon 0.9 to 2.3 eV too high. Nine of the alloy channels weren't compared, SiGe among them. The channel's gap, which the barrier for electrons subtracts, is unchecked, as are the density, the permittivity and the bonds.", "properties": {}}, "caveats": ["The potential feels no long-range field, and it sets where the ions near the interface end up, and so the interface's dipole. Melting eight pairs again in r²SCAN moved their mean barriers by up to 0.7 eV, and the standard errors leave that out.", "A stack has a gap if r²SCAN gives it over 0.3 eV at its one k-point. The others are averaged in, and the mean is unsound if they are the majority.", "By our own rule, a cell is partly crystallised if its cations' strongest Bragg peak is over half a perfect crystal's. Glassy ones have 0.15 to 0.4 of it, and some lie between.", "The hybrid's gaps of these glasses can miss those of real films by about 2 eV either way. Silica's is 9.9 eV against a measured 8.9 (Afanas'ev and Stesmans, 2000)."], "caution": "Some of these results are doubtful; see the notes after them.", "against_photoemission": "In this design's mean, the insulator's conduction edge over the channel's valence edge is 0.39 eV above one group's measured value, and the barrier for holes is 0.81 eV above what follows from that group's gap of the insulator.", "this_stack": {"electron_barrier_ev": 2.788, "hole_barrier_ev": 4.445, "r2scan_gap_at_one_k_point_ev": 1.077}, "mean_of_all_stacks": {"electron_barrier_ev": 3.418, "hole_barrier_ev": 3.815, "percent_with_a_gap": 100.0}, "partly_crystallised": false, "strongest_bragg_peak_of_the_cations": 0.11, "mean_atom_of_the_channel_faces": {"bonds_to_insulator_anions": 2.312, "bonds_to_insulator_cations": 0.5, "bonds_along_the_face": 0.0, "share_with_under_four_bonds": 0.0}, "largest_force_left_ev_angstrom": 0.082, "quench_ps": 13.8, "structure_from_learned_potential": {"lattice_angstrom": [[13.113, 0.0, 0.0], [0.0, 13.113, 0.0], [0.0, 0.0, 34.565]], "sites_fractional": [["In", 0.9851, 0.0039, 0.4618], ["In", 0.2637, 0.2742, 0.4802], ["In", 0.0434, 0.5209, 0.4697], ["In", 0.2471, 0.764, 0.4865], ["In", 0.4849, 0.9414, 0.4567], ["In", 0.7712, 0.2843, 0.4717], ["In", 0.4773, 0.4712, 0.4771], ["In", 0.8339, 0.7444, 0.4907], ["Sb", 0.136, 0.3702, 0.4242], ["Sb", 0.3735, 0.12, 0.4331], ["Sb", 0.1327, 0.876, 0.4283], ["Sb", 0.3676, 0.6266, 0.434], ["Sb", 0.6208, 0.3764, 0.426], ["Sb", 0.8501, 0.1258, 0.422], ["Sb", 0.6469, 0.8405, 0.4224], ["Sb", 0.8845, 0.6213, 0.4266], ["In", 0.9958, 0.2466, 0.3807], ["In", 0.2524, 0.0044, 0.38], ["In", 0.0044, 0.7536, 0.3798], ["In", 0.2575, 0.5055, 0.3803], ["In", 0.4958, 0.2426, 0.3811], ["In", 0.7363, 0.9875, 0.3767], ["In", 0.4936, 0.7411, 0.3807], ["In", 0.7473, 0.5002, 0.3791], ["Sb", 0.125, 0.125, 0.3319], ["Sb", 0.375, 0.375, 0.3319], ["Sb", 0.125, 0.625, 0.3319], ["Sb", 0.375, 0.875, 0.3319], ["Sb", 0.625, 0.125, 0.3319], ["Sb", 0.875, 0.375, 0.3319], ["Sb", 0.625, 0.625, 0.3319], ["Sb", 0.875, 0.875, 0.3319], ["In", 0.0, 0.0, 0.2845], ["In", 0.25, 0.25, 0.2845], ["In", 0.0, 0.5, 0.2845], ["In", 0.25, 0.75, 0.2845], ["In", 0.5, 0.0, 0.2845], ["In", 0.75, 0.25, 0.2845], ["In", 0.5, 0.5, 0.2845], ["In", 0.75, 0.75, 0.2845], ["Sb", 0.125, 0.375, 0.2371], ["Sb", 0.375, 0.125, 0.2371], ["Sb", 0.125, 0.875, 0.2371], ["Sb", 0.375, 0.625, 0.2371], ["Sb", 0.625, 0.375, 0.2371], ["Sb", 0.875, 0.125, 0.2371], ["Sb", 0.625, 0.875, 0.2371], ["Sb", 0.875, 0.625, 0.2371], ["In", 0.0, 0.25, 0.1897], ["In", 0.25, 0.0, 0.1897], ["In", 0.0, 0.75, 0.1897], ["In", 0.25, 0.5, 0.1897], ["In", 0.5, 0.25, 0.1897], ["In", 0.75, 0.0, 0.1897], ["In", 0.5, 0.75, 0.1897], ["In", 0.75, 0.5, 0.1897], ["Sb", 0.125, 0.125, 0.1423], ["Sb", 0.375, 0.375, 0.1423], ["Sb", 0.125, 0.625, 0.1423], ["Sb", 0.375, 0.875, 0.1423], ["Sb", 0.625, 0.125, 0.1423], ["Sb", 0.875, 0.375, 0.1423], ["Sb", 0.625, 0.625, 0.1423], ["Sb", 0.875, 0.875, 0.1423], ["In", 0.9922, 0.0129, 0.0929], ["In", 0.2455, 0.2528, 0.0928], ["In", 0.996, 0.5087, 0.0948], ["In", 0.2367, 0.7606, 0.0935], ["In", 0.5021, 0.9991, 0.0955], ["In", 0.7525, 0.2468, 0.0937], ["In", 0.5064, 0.4923, 0.0985], ["In", 0.7388, 0.7632, 0.0954], ["Sb", 0.1304, 0.397, 0.0475], ["Sb", 0.3913, 0.1386, 0.0506], ["Sb", 0.109, 0.8865, 0.0459], ["Sb", 0.3858, 0.6267, 0.0589], ["Sb", 0.6152, 0.3656, 0.0476], ["Sb", 0.8829, 0.1497, 0.0393], ["Sb", 0.6354, 0.8946, 0.0443], ["Sb", 0.8726, 0.6451, 0.0507], ["In", 0.984, 0.3207, 0.9964], ["In", 0.287, 0.9803, 0.0143], ["In", 0.0073, 0.7323, 0.994], ["In", 0.2917, 0.4985, 0.0054], ["In", 0.51, 0.2524, 0.9899], ["In", 0.7545, 0.0312, 0.9903], ["In", 0.4902, 0.7653, 0.0114], ["In", 0.7466, 0.5018, 0.0142], ["O", 0.9584, 0.6304, 0.9439], ["O", 0.2769, 0.6706, 0.7677], ["O", 0.3941, 0.1928, 0.9523], ["Al", 0.3278, 0.239, 0.8811], ["O", 0.0823, 0.348, 0.6427], ["Al", 0.0398, 0.236, 0.6618], ["O", 0.4562, 0.2932, 0.8796], ["O", 0.4262, 0.8349, 0.7689], ["O", 0.6552, 0.9713, 0.5707], ["Al", 0.0748, 0.5228, 0.8393], ["Al", 0.2577, 0.9046, 0.7124], ["Al", 0.9874, 0.6861, 0.8987], ["Al", 0.3995, 0.7843, 0.8587], ["O", 0.6433, 0.7084, 0.7905], ["Al", 0.8643, 0.8515, 0.8502], ["O", 0.9682, 0.7371, 0.635], ["O", 0.1115, 0.0787, 0.7479], ["O", 0.1218, 0.7219, 0.8908], ["Al", 0.9547, 0.1575, 0.5878], ["Al", 0.8747, 0.7119, 0.6699], ["O", 0.2421, 0.8273, 0.5452], ["Al", 0.1589, 0.8126, 0.5864], ["O", 0.692, 0.4684, 0.6554], ["Al", 0.6536, 0.7169, 0.8515], ["Al", 0.4149, 0.0805, 0.9273], ["O", 0.7669, 0.2769, 0.6128], ["O", 0.0132, 0.3163, 0.9359], ["O", 0.94, 0.9565, 0.8802], ["Al", 0.7685, 0.0161, 0.5902], ["Al", 0.5509, 0.8079, 0.7892], ["O", 0.9675, 0.8699, 0.7378], ["Al", 0.0351, 0.6958, 0.5267], ["Al", 0.5666, 0.6099, 0.69], ["Al", 0.2983, 0.9833, 0.8614], ["Al", 0.7994, 0.1781, 0.6467], ["O", 0.1682, 0.2126, 0.9743], ["O", 0.9741, 0.3125, 0.7834], ["Al", 0.7019, 0.3897, 0.7608], ["Al", 0.6354, 0.1455, 0.9297], ["Al", 0.8646, 0.5334, 0.9479], ["O", 0.8156, 0.9187, 0.5132], ["O", 0.7475, 0.293, 0.7907], ["Al", 0.6198, 0.6562, 0.5402], ["Al", 0.9857, 0.8022, 0.7795], ["O", 0.2392, 0.8121, 0.9438], ["Al", 0.3717, 0.7384, 0.739], ["O", 0.6995, 0.7554, 0.5236], ["Al", 0.0305, 0.199, 0.7558], ["Al", 0.7972, 0.1988, 0.8783], ["O", 0.2193, 0.4284, 0.7871], ["O", 0.1186, 0.1321, 0.6639], ["O", 0.2024, 0.8689, 0.7556], ["Al", 0.286, 0.7135, 0.6568], ["Al", 0.7135, 0.6162, 0.765], ["Al", 0.0559, 0.0277, 0.8714], ["Al", 0.1742, 0.5064, 0.691], ["Al", 0.9332, 0.9296, 0.6969], ["O", 0.2118, 0.94, 0.6046], ["O", 0.6927, 0.591, 0.5742], ["O", 0.8493, 0.6072, 0.7727], ["O", 0.8968, 0.4283, 0.6673], ["O", 0.0248, 0.5094, 0.7926], ["O", 0.7479, 0.0512, 0.6396], ["Al", 0.2337, 0.6799, 0.8665], ["O", 0.4592, 0.7626, 0.9492], ["Al", 0.6676, 0.3595, 0.6257], ["Al", 0.5183, 0.4567, 0.7738], ["O", 0.6011, 0.5352, 0.5152], ["O", 0.8917, 0.7793, 0.8937], ["O", 0.0969, 0.6911, 0.5707], ["O", 0.3361, 0.8217, 0.0043], ["Al", 0.0074, 0.4552, 0.6393], ["Al", 0.5895, 0.0289, 0.7427], ["O", 0.0366, 0.8767, 0.5795], ["O", 0.9929, 0.2615, 0.7097], ["Al", 0.9072, 0.0648, 0.8089], ["O", 0.5177, 0.7332, 0.5596], ["Al", 0.3256, 0.2966, 0.7039], ["Al", 0.1228, 0.0143, 0.6338], ["Al", 0.3988, 0.1243, 0.7322], ["O", 0.6046, 0.6668, 0.8938], ["O", 0.0789, 0.4852, 0.727], ["O", 0.7327, 0.5627, 0.9552], ["O", 0.1191, 0.2218, 0.5163], ["O", 0.3963, 0.5115, 0.7615], ["O", 0.0686, 0.4171, 0.8672], ["O", 0.6918, 0.111, 0.7627], ["Al", 0.4226, 0.6378, 0.9325], ["O", 0.6518, 0.4535, 0.8898], ["Al", 0.6876, 0.5806, 0.6235], ["Al", 0.1156, 0.2282, 0.9275], ["Al", 0.2639, 0.2991, 0.7852], ["O", 0.8569, 0.9151, 0.5879], ["Al", 0.011, 0.3066, 0.5172], ["Al", 0.7387, 0.9537, 0.6775], ["Al", 0.2525, 0.7243, 0.9831], ["O", 0.495, 0.4903, 0.6878], ["O", 0.3183, 0.2597, 0.8294], ["O", 0.01, 0.024, 0.521], ["O", 0.724, 0.837, 0.8496], ["Al", 0.9321, 0.5077, 0.5537], ["Al", 0.3669, 0.8593, 0.942], ["O", 0.3191, 0.7962, 0.6971], ["O", 0.8268, 0.9236, 0.9592], ["Al", 0.6889, 0.8939, 0.5284], ["O", 0.4718, 0.0542, 0.7677], ["Al", 0.2875, 0.9518, 0.5617], ["O", 0.2924, 0.1696, 0.6987], ["O", 0.5331, 0.0832, 0.9011], ["O", 0.1216, 0.6525, 0.4916], ["O", 0.6083, 0.4107, 0.5872], ["O", 0.0629, 0.6945, 0.7665], ["O", 0.4622, 0.6577, 0.7175], ["O", 0.0296, 0.8447, 0.9435], ["Al", 0.811, 0.2973, 0.5636], ["O", 0.5355, 0.1829, 0.8192], ["O", 0.3131, 0.6158, 0.9622], ["Al", 0.9522, 0.8648, 0.6186], ["Al", 0.1341, 0.9783, 0.7873], ["Al", 0.0836, 0.4004, 0.7697], ["O", 0.797, 0.2221, 0.6966], ["O", 0.837, 0.4554, 0.8259], ["Al", 0.0662, 0.6478, 0.6181], ["O", 0.8666, 0.4703, 0.9033], ["Al", 0.526, 0.067, 0.8485], ["O", 0.9835, 0.535, 0.5994], ["O", 0.3755, 0.9842, 0.9585], ["O", 0.2547, 0.9982, 0.8115], ["Al", 0.8688, 0.3274, 0.8158], ["Al", 0.6237, 0.5621, 0.923], ["Al", 0.378, 0.5323, 0.7092], ["Al", 0.5403, 0.363, 0.6905], ["O", 0.3926, 0.8374, 0.4914], ["Al", 0.8029, 0.1242, 0.7341], ["O", 0.7976, 0.4225, 0.7274], ["O", 0.4288, 0.9803, 0.8343], ["O", 0.9466, 0.2724, 0.5612], ["O", 0.6331, 0.956, 0.7043], ["O", 0.7143, 0.3139, 0.5276], ["O", 0.5193, 0.777, 0.8377], ["Al", 0.7072, 0.941, 0.817], ["O", 0.8206, 0.1472, 0.8314], ["Al", 0.9112, 0.8896, 0.9249], ["O", 0.9224, 0.6208, 0.5265], ["O", 0.0841, 0.8578, 0.8077], ["Al", 0.1389, 0.8446, 0.9141], ["O", 0.9238, 0.2986, 0.4801], ["Al", 0.5131, 0.1775, 0.6592], ["O", 0.8361, 0.0194, 0.7052], ["Al", 0.5877, 0.3311, 0.8916], ["O", 0.0239, 0.441, 0.5241], ["Al", 0.7682, 0.4902, 0.8669], ["O", 0.1472, 0.6694, 0.0029], ["Al", 0.3761, 0.9695, 0.7848], ["O", 0.7938, 0.6251, 0.6484], ["O", 0.6467, 0.5038, 0.7801], ["O", 0.0394, 0.0516, 0.8201], ["O", 0.3644, 0.2621, 0.7534], ["O", 0.583, 0.6523, 0.6417], ["Al", 0.9656, 0.3774, 0.894], ["O", 0.2411, 0.0497, 0.5339], ["O", 0.2738, 0.6025, 0.6885], ["O", 0.5509, 0.8645, 0.6253], ["O", 0.8326, 0.1212, 0.5723], ["O", 0.9808, 0.6089, 0.8567], ["Al", 0.1883, 0.0879, 0.7049], ["O", 0.6874, 0.605, 0.7142], ["O", 0.6766, 0.2537, 0.864], ["O", 0.5138, 0.0949, 0.6211], ["O", 0.3313, 0.1017, 0.8863], ["O", 0.8814, 0.4443, 0.9855], ["O", 0.9011, 0.7586, 0.8153], ["O", 0.6138, 0.1031, 0.9769], ["O", 0.1469, 0.2732, 0.7621], ["O", 0.4887, 0.4043, 0.8166], ["O", 0.189, 0.9702, 0.6794], ["O", 0.2803, 0.4218, 0.702], ["Al", 0.8755, 0.6219, 0.8229], ["O", 0.3646, 0.884, 0.8907], ["O", 0.6106, 0.2785, 0.6598], ["Al", 0.1203, 0.0965, 0.539], ["Al", 0.2801, 0.5472, 0.7899], ["O", 0.3174, 0.0099, 0.7356], ["O", 0.4329, 0.2918, 0.6745], ["O", 0.3593, 0.6718, 0.8865], ["O", 0.6553, 0.0484, 0.8383], ["O", 0.9322, 0.1839, 0.6375], ["O", 0.238, 0.2873, 0.9126], ["O", 0.7649, 0.1332, 0.9194], ["O", 0.8339, 0.8467, 0.6719], ["Al", 0.9854, 0.5877, 0.7492], ["O", 0.0732, 0.0959, 0.5888], ["Al", 0.5315, 0.9761, 0.5999], ["O", 0.6206, 0.9179, 0.7797], ["Al", 0.4553, 0.2847, 0.8277], ["O", 0.3736, 0.3705, 0.4988], ["O", 0.8419, 0.949, 0.8107], ["O", 0.5671, 0.9098, 0.5094], ["Al", 0.1816, 0.7658, 0.7876], ["O", 0.0715, 0.1366, 0.8971], ["Al", 0.6801, 0.4555, 0.5487], ["Al", 0.5043, 0.7453, 0.6147], ["Al", 0.8777, 0.3333, 0.7034], ["O", 0.0021, 0.9526, 0.6529], ["O", 0.9755, 0.8094, 0.5111], ["Al", 0.6811, 0.1764, 0.8136], ["O", 0.1723, 0.7395, 0.632], ["O", 0.9133, 0.1269, 0.7633], ["O", 0.2036, 0.5795, 0.8344], ["O", 0.5776, 0.3646, 0.7395], ["O", 0.1659, 0.9484, 0.8828], ["Al", 0.2853, 0.2686, 0.9626], ["O", 0.5976, 0.2755, 0.9374], ["O", 0.9116, 0.6183, 0.7047], ["Al", 0.4677, 0.8436, 0.5335], ["O", 0.8901, 0.2922, 0.8669], ["O", 0.4237, 0.9371, 0.5675], ["O", 0.3527, 0.3627, 0.9867], ["Al", 0.7998, 0.5256, 0.6874], ["O", 0.0971, 0.5518, 0.654], ["O", 0.76, 0.6206, 0.8502], ["O", 0.5138, 0.1247, 0.7055], ["O", 0.3838, 0.7068, 0.6254], ["O", 0.8186, 0.4384, 0.5612], ["Al", 0.9398, 0.9147, 0.5418], ["O", 0.2742, 0.7742, 0.8324], ["O", 0.5067, 0.5422, 0.944]]}, "structure_after_r2scan": {"lattice_angstrom": [[13.113, 0.0, 0.0], [0.0, 13.113, 0.0], [0.0, 0.0, 34.565]], "sites_fractional": [["In", 0.9849, 0.9958, 0.4625], ["In", 0.2658, 0.2659, 0.4817], ["In", 0.0491, 0.514, 0.4693], ["In", 0.2491, 0.7589, 0.4858], ["In", 0.4877, 0.9367, 0.457], ["In", 0.7732, 0.2776, 0.4719], ["In", 0.4793, 0.4648, 0.4773], ["In", 0.8382, 0.739, 0.4917], ["Sb", 0.1399, 0.3625, 0.424], ["Sb", 0.3764, 0.1157, 0.4341], ["Sb", 0.134, 0.8733, 0.4284], ["Sb", 0.3704, 0.6215, 0.4346], ["Sb", 0.6235, 0.3739, 0.4263], ["Sb", 0.8501, 0.1186, 0.4233], ["Sb", 0.6477, 0.8353, 0.4218], ["Sb", 0.8887, 0.6172, 0.4277], ["In", 0.9935, 0.2437, 0.3812], ["In", 0.2525, 0.0043, 0.3801], ["In", 0.0033, 0.7524, 0.38], ["In", 0.2565, 0.5038, 0.3804], ["In", 0.4958, 0.2419, 0.3814], ["In", 0.7345, 0.9854, 0.3763], ["In", 0.4917, 0.7385, 0.3801], ["In", 0.7481, 0.5014, 0.3798], ["Sb", 0.125, 0.125, 0.3319], ["Sb", 0.375, 0.375, 0.3319], ["Sb", 0.125, 0.625, 0.3319], ["Sb", 0.375, 0.875, 0.3319], ["Sb", 0.625, 0.125, 0.3319], ["Sb", 0.875, 0.375, 0.3319], ["Sb", 0.625, 0.625, 0.3319], ["Sb", 0.875, 0.875, 0.3319], ["In", 0.0, 0.0, 0.2845], ["In", 0.25, 0.25, 0.2845], ["In", 0.0, 0.5, 0.2845], ["In", 0.25, 0.75, 0.2845], ["In", 0.5, 0.0, 0.2845], ["In", 0.75, 0.25, 0.2845], ["In", 0.5, 0.5, 0.2845], ["In", 0.75, 0.75, 0.2845], ["Sb", 0.125, 0.375, 0.2371], ["Sb", 0.375, 0.125, 0.2371], ["Sb", 0.125, 0.875, 0.2371], ["Sb", 0.375, 0.625, 0.2371], ["Sb", 0.625, 0.375, 0.2371], ["Sb", 0.875, 0.125, 0.2371], ["Sb", 0.625, 0.875, 0.2371], ["Sb", 0.875, 0.625, 0.2371], ["In", 0.0, 0.25, 0.1897], ["In", 0.25, 0.0, 0.1897], ["In", 0.0, 0.75, 0.1897], ["In", 0.25, 0.5, 0.1897], ["In", 0.5, 0.25, 0.1897], ["In", 0.75, 0.0, 0.1897], ["In", 0.5, 0.75, 0.1897], ["In", 0.75, 0.5, 0.1897], ["Sb", 0.125, 0.125, 0.1423], ["Sb", 0.375, 0.375, 0.1423], ["Sb", 0.125, 0.625, 0.1423], ["Sb", 0.375, 0.875, 0.1423], ["Sb", 0.625, 0.125, 0.1423], ["Sb", 0.875, 0.375, 0.1423], ["Sb", 0.625, 0.625, 0.1423], ["Sb", 0.875, 0.875, 0.1423], ["In", 0.9935, 0.0122, 0.0921], ["In", 0.2458, 0.2512, 0.0926], ["In", 0.9975, 0.5061, 0.0944], ["In", 0.2373, 0.76, 0.0939], ["In", 0.5015, 0.9999, 0.0952], ["In", 0.7541, 0.2452, 0.0929], ["In", 0.5093, 0.4893, 0.0982], ["In", 0.7416, 0.7606, 0.0952], ["Sb", 0.1289, 0.3922, 0.0458], ["Sb", 0.3896, 0.1359, 0.0483], ["Sb", 0.1072, 0.881, 0.0442], ["Sb", 0.384, 0.6213, 0.0585], ["Sb", 0.6155, 0.362, 0.0456], ["Sb", 0.8813, 0.1446, 0.0378], ["Sb", 0.6322, 0.8885, 0.0439], ["Sb", 0.8705, 0.6387, 0.0488], ["In", 0.9818, 0.3141, 0.9949], ["In", 0.2863, 0.9742, 0.0131], ["In", 0.006, 0.7223, 0.9927], ["In", 0.2907, 0.4924, 0.0046], ["In", 0.5131, 0.2454, 0.9878], ["In", 0.7502, 0.0187, 0.9919], ["In", 0.489, 0.7574, 0.0102], ["In", 0.7481, 0.4954, 0.0106], ["O", 0.9564, 0.6205, 0.941], ["O", 0.2766, 0.6609, 0.7664], ["O", 0.3958, 0.1863, 0.9503], ["Al", 0.3283, 0.2303, 0.8793], ["O", 0.0837, 0.3435, 0.6433], ["Al", 0.0416, 0.2308, 0.662], ["O", 0.4566, 0.281, 0.877], ["O", 0.4244, 0.826, 0.7678], ["O", 0.6586, 0.9667, 0.5699], ["Al", 0.0723, 0.5166, 0.8373], ["Al", 0.2588, 0.8963, 0.7111], ["Al", 0.9873, 0.6806, 0.8971], ["Al", 0.3988, 0.7756, 0.8579], ["O", 0.6457, 0.7037, 0.7905], ["Al", 0.8629, 0.8527, 0.8498], ["O", 0.9706, 0.7314, 0.6348], ["O", 0.1141, 0.0706, 0.747], ["O", 0.122, 0.714, 0.8894], ["Al", 0.9575, 0.1538, 0.5877], ["Al", 0.8773, 0.7064, 0.6697], ["O", 0.2435, 0.8223, 0.5447], ["Al", 0.1616, 0.8067, 0.5863], ["O", 0.694, 0.4627, 0.656], ["Al", 0.6536, 0.7091, 0.8485], ["Al", 0.4147, 0.0728, 0.9258], ["O", 0.7713, 0.2733, 0.6128], ["O", 0.0146, 0.3099, 0.9345], ["O", 0.9397, 0.9516, 0.8797], ["Al", 0.7712, 0.0144, 0.589], ["Al", 0.5484, 0.7982, 0.788], ["O", 0.9715, 0.8708, 0.7373], ["Al", 0.0385, 0.6905, 0.5266], ["Al", 0.5689, 0.6022, 0.6905], ["Al", 0.2989, 0.9748, 0.8603], ["Al", 0.8017, 0.1745, 0.6466], ["O", 0.1704, 0.2053, 0.9727], ["O", 0.9784, 0.2967, 0.7848], ["Al", 0.7202, 0.3902, 0.7697], ["Al", 0.6351, 0.1349, 0.9283], ["Al", 0.8618, 0.5233, 0.9425], ["O", 0.8189, 0.9113, 0.5134], ["O", 0.7517, 0.2617, 0.7809], ["Al", 0.6218, 0.6493, 0.5401], ["Al", 0.9898, 0.7988, 0.7776], ["O", 0.239, 0.8046, 0.9426], ["Al", 0.3709, 0.7292, 0.7377], ["O", 0.7021, 0.7488, 0.5237], ["Al", 0.0325, 0.1899, 0.7541], ["Al", 0.7954, 0.1898, 0.8764], ["O", 0.2182, 0.4187, 0.7868], ["O", 0.1208, 0.127, 0.6643], ["O", 0.2042, 0.8592, 0.7542], ["Al", 0.2887, 0.7048, 0.6559], ["Al", 0.7148, 0.611, 0.7651], ["Al", 0.0568, 0.021, 0.8704], ["Al", 0.1768, 0.4979, 0.6903], ["Al", 0.9341, 0.9292, 0.6963], ["O", 0.2134, 0.9354, 0.6038], ["O", 0.6936, 0.5851, 0.5747], ["O", 0.8507, 0.6019, 0.774], ["O", 0.8974, 0.4242, 0.6678], ["O", 0.0201, 0.4963, 0.7915], ["O", 0.7494, 0.0484, 0.6384], ["Al", 0.2333, 0.6707, 0.865], ["O", 0.4588, 0.7541, 0.9478], ["Al", 0.6709, 0.3536, 0.6261], ["Al", 0.5227, 0.4471, 0.7733], ["O", 0.603, 0.5282, 0.5154], ["O", 0.8908, 0.7738, 0.8917], ["O", 0.1004, 0.6845, 0.5706], ["O", 0.3359, 0.8157, 0.0027], ["Al", 0.0082, 0.4502, 0.6396], ["Al", 0.5888, 0.0137, 0.7396], ["O", 0.0388, 0.8696, 0.5801], ["O", 0.9927, 0.2574, 0.7096], ["Al", 0.9109, 0.0573, 0.8065], ["O", 0.5193, 0.7264, 0.5592], ["Al", 0.3304, 0.2882, 0.7027], ["Al", 0.125, 0.0097, 0.6335], ["Al", 0.4019, 0.1142, 0.7304], ["O", 0.608, 0.6576, 0.8906], ["O", 0.0819, 0.4779, 0.7266], ["O", 0.7314, 0.553, 0.9516], ["O", 0.1223, 0.2187, 0.517], ["O", 0.3972, 0.5002, 0.7617], ["O", 0.0679, 0.4143, 0.8668], ["O", 0.6905, 0.0904, 0.7609], ["Al", 0.4214, 0.629, 0.9312], ["O", 0.6499, 0.4437, 0.8862], ["Al", 0.6893, 0.5747, 0.624], ["Al", 0.1173, 0.2221, 0.9262], ["Al", 0.2641, 0.29, 0.7833], ["O", 0.8606, 0.9138, 0.5879], ["Al", 0.0138, 0.3039, 0.5179], ["Al", 0.7407, 0.9491, 0.6759], ["Al", 0.252, 0.7171, 0.9819], ["O", 0.4996, 0.4812, 0.6888], ["O", 0.3174, 0.2503, 0.8276], ["O", 0.0129, 0.0194, 0.5217], ["O", 0.7236, 0.8303, 0.8478], ["Al", 0.9333, 0.5037, 0.5537], ["Al", 0.3668, 0.8518, 0.9412], ["O", 0.3204, 0.788, 0.6959], ["O", 0.8265, 0.9174, 0.9584], ["Al", 0.6916, 0.8872, 0.5282], ["O", 0.4728, 0.0408, 0.7653], ["Al", 0.2893, 0.9467, 0.5609], ["O", 0.298, 0.1613, 0.6965], ["O", 0.5331, 0.0731, 0.8996], ["O", 0.124, 0.6468, 0.4912], ["O", 0.6117, 0.4037, 0.5875], ["O", 0.0619, 0.6866, 0.7667], ["O", 0.4641, 0.649, 0.7181], ["O", 0.029, 0.8348, 0.9419], ["Al", 0.8138, 0.2913, 0.5632], ["O", 0.5339, 0.1712, 0.8166], ["O", 0.3133, 0.6085, 0.9614], ["Al", 0.9533, 0.8598, 0.619], ["Al", 0.1363, 0.9703, 0.7858], ["Al", 0.0828, 0.3897, 0.7687], ["O", 0.7982, 0.2185, 0.6961], ["O", 0.8001, 0.4133, 0.817], ["Al", 0.0684, 0.6419, 0.6179], ["O", 0.8644, 0.4625, 0.8969], ["Al", 0.5271, 0.0578, 0.8471], ["O", 0.9847, 0.5295, 0.5996], ["O", 0.3759, 0.9772, 0.9573], ["O", 0.2559, 0.9897, 0.8104], ["Al", 0.8649, 0.2906, 0.8139], ["Al", 0.6229, 0.552, 0.9193], ["Al", 0.3812, 0.5225, 0.7091], ["Al", 0.55, 0.3547, 0.6928], ["O", 0.3948, 0.8322, 0.491], ["Al", 0.8007, 0.123, 0.7341], ["O", 0.8033, 0.4207, 0.7296], ["O", 0.4297, 0.972, 0.8331], ["O", 0.9507, 0.27, 0.5621], ["O", 0.6341, 0.9394, 0.7019], ["O", 0.7162, 0.307, 0.5276], ["O", 0.5172, 0.7676, 0.8362], ["Al", 0.7058, 0.933, 0.8142], ["O", 0.8283, 0.1458, 0.8285], ["Al", 0.9108, 0.8825, 0.9243], ["O", 0.9237, 0.6184, 0.5276], ["O", 0.0879, 0.8504, 0.8066], ["Al", 0.1392, 0.8365, 0.9128], ["O", 0.9255, 0.2941, 0.4813], ["Al", 0.5184, 0.1713, 0.6586], ["O", 0.8346, 0.017, 0.7041], ["Al", 0.5882, 0.3207, 0.8878], ["O", 0.0261, 0.4386, 0.5241], ["Al", 0.7638, 0.4749, 0.8602], ["O", 0.1463, 0.6612, 0.0009], ["Al", 0.3763, 0.9605, 0.7837], ["O", 0.7952, 0.6201, 0.6488], ["O", 0.6456, 0.5029, 0.7809], ["O", 0.0412, 0.0427, 0.819], ["O", 0.3668, 0.252, 0.7526], ["O", 0.5843, 0.6458, 0.6422], ["Al", 0.966, 0.3685, 0.8922], ["O", 0.2435, 0.0457, 0.5335], ["O", 0.2782, 0.593, 0.6874], ["O", 0.5537, 0.8584, 0.6233], ["O", 0.8352, 0.1198, 0.5711], ["O", 0.98, 0.6068, 0.8538], ["Al", 0.1935, 0.0804, 0.7043], ["O", 0.6899, 0.6006, 0.7145], ["O", 0.6779, 0.2452, 0.8592], ["O", 0.5167, 0.0894, 0.6201], ["O", 0.3304, 0.0932, 0.885], ["O", 0.8792, 0.4351, 0.9808], ["O", 0.902, 0.7648, 0.8136], ["O", 0.6134, 0.0962, 0.9759], ["O", 0.1492, 0.2649, 0.759], ["O", 0.4969, 0.3919, 0.8161], ["O", 0.1923, 0.9637, 0.678], ["O", 0.2829, 0.4125, 0.7013], ["Al", 0.8768, 0.6359, 0.8222], ["O", 0.3641, 0.8757, 0.8897], ["O", 0.6171, 0.2706, 0.6603], ["Al", 0.123, 0.0925, 0.5391], ["Al", 0.2796, 0.5373, 0.7886], ["O", 0.3153, 0.0036, 0.7346], ["O", 0.4414, 0.2848, 0.6757], ["O", 0.3584, 0.6627, 0.8853], ["O", 0.6572, 0.0409, 0.8364], ["O", 0.9346, 0.1778, 0.6375], ["O", 0.2396, 0.2805, 0.911], ["O", 0.7629, 0.122, 0.9165], ["O", 0.8382, 0.843, 0.6708], ["Al", 0.9862, 0.5788, 0.7489], ["O", 0.0761, 0.0924, 0.5889], ["Al", 0.5342, 0.9711, 0.5986], ["O", 0.6186, 0.9063, 0.7779], ["Al", 0.4545, 0.2738, 0.8249], ["O", 0.3724, 0.3677, 0.4989], ["O", 0.8397, 0.947, 0.8104], ["O", 0.5698, 0.9031, 0.5093], ["Al", 0.1836, 0.757, 0.7869], ["O", 0.0743, 0.1301, 0.8957], ["Al", 0.6817, 0.4483, 0.5486], ["Al", 0.5073, 0.7385, 0.6144], ["Al", 0.8772, 0.3297, 0.7039], ["O", 0.0044, 0.9491, 0.6525], ["O", 0.9807, 0.8054, 0.5112], ["Al", 0.6767, 0.1643, 0.8089], ["O", 0.1749, 0.7334, 0.6318], ["O", 0.9157, 0.1169, 0.7611], ["O", 0.2006, 0.573, 0.8323], ["O", 0.5872, 0.3588, 0.7414], ["O", 0.1656, 0.9406, 0.8817], ["Al", 0.287, 0.2621, 0.961], ["O", 0.5996, 0.2661, 0.934], ["O", 0.9126, 0.6141, 0.7054], ["Al", 0.4699, 0.8372, 0.5331], ["O", 0.891, 0.2821, 0.8666], ["O", 0.4255, 0.9321, 0.5666], ["O", 0.3521, 0.3574, 0.9853], ["Al", 0.8011, 0.521, 0.6883], ["O", 0.0986, 0.5467, 0.6541], ["O", 0.7625, 0.6079, 0.8464], ["O", 0.5175, 0.1119, 0.7038], ["O", 0.3868, 0.7011, 0.6248], ["O", 0.8204, 0.4331, 0.5602], ["Al", 0.9442, 0.9094, 0.5424], ["O", 0.2747, 0.7656, 0.8313], ["O", 0.5065, 0.5336, 0.941]]}, "definitions": "The barrier for holes is the channel's valence edge less the insulator's, and that for electrons is the insulator's conduction edge less the channel's. By our own rule, the glass's valence edge passes over one filled level for every 20 anions, which in oxides usually puts it 0.2 to 0.7 eV under the highest, and with nitrogen can put it further. Its conduction edge passes over up to as many empty levels that are spread over fewer than ten atoms.", "notes_on_the_results": {"caveats": ["The channel has next to no gap in this calculation, and any that the real one has would lower the barrier for electrons."]}, "run_times": ["r²SCAN and HSE06 on the channel's crystal in our DFT code (8 atoms): 59 s on 16 vCPUs (AMD EPYC).", "melt, quench and vibrations of the glass with PET-MAD, 6 runs (125 atoms): 1,840 to 2,189 s each on 4 vCPUs (Intel Xeon).", "r²SCAN relaxation of the glass in our DFT code, 6 runs (125 atoms): 111 to 282 s each on 16 vCPUs (AMD EPYC, Intel Xeon).", "levels of the glass in our DFT code, once with HSE06 and twice with dielectric-dependent PBE0, 6 runs (125 atoms): 141 to 354 s each on 16 vCPUs (AMD EPYC, Intel Xeon).", "melt and quench of the insulator on the channel with PET-MAD, 10 runs (315 atoms): 765 to 2,142 s each on 16 vCPUs (AMD EPYC, Intel Xeon).", "r²SCAN relaxation of the stack in our DFT code, 10 runs (315 atoms): 321 to 1,099 s each on 16 vCPUs (AMD EPYC, Intel Xeon)."]}